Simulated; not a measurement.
{"formula": "Mg2Si", "space_group": "Pnma", "property": "thermal expansion", "method": {"name": "the quasi-harmonic approximation to first order (Grüneisen's relation), by finite displacements in r²SCAN", "program": "The DFT code for the forces and stresses, with our own scripts for the phonons and their sums", "known_error": "In our test of r²SCAN on 24 metals, mostly elements, the mean coefficient near 300 K was typically 10% from the measured one, and nine in ten were within 27%, while along an axis r²SCAN and PBEsol differed by up to 7 × 10⁻⁶/K in seven metals, and by 17 in a layered one."}, "notes": ["The phonons are frozen waves at 2 special wavevectors, in supercells of up to 24 atoms, with the crystal pulled and pushed by up to 0.8%.", "The modes and the stiffness are kept as at 0 K, so above 300 K a real crystal's coefficient usually rises further than these do.", "The full quasi-harmonic approximation, which lets the crystal soften as it swells, is no surer than the first order. Here the full approximation takes each frequency as a straight line in the strain. In our test on seven cubic crystals, a fifth to a third of its rise over the first-order value came from that simplification.", "In our test, a finer set of wavevectors typically moved the Grüneisen parameter of a group of modes by under 0.1, but by up to 0.4, and its mean frequency by up to 6%.", "The listed modes are at the volume of 0 K, and their Grüneisen parameters are for pressure from all sides. A single mode's is less sure than a group's, above all at a low frequency.", "In a metal the axes are much less sure than their mean.", "Left out are defects, melting and other changes of phase, and any anharmonicity beyond the modes' shift with strain.", "A mean coefficient is over the directions, and at one temperature unless a range is named. The bulk moduli are Reuss's bound. Those at 0 and 300 K are the static lattice's at those temperatures' volumes, so they have only the softening that comes from swelling. The modes are grouped by frequency, and their Grüneisen parameters are weighted by heat capacity. Those, the thermal pressures and any compliances are at the volume of 0 K with zero-point motion, and the mean coefficient is the thermal pressure over three times the modulus there.", "Wavevectors q are in the reciprocal axes of the conventional cell."], "caution": "Some of these results are doubtful; see the notes after them.", "values": {"mean_linear_expansion_at_300_K_1e-6_per_K": 18.5, "expansion_by_axis_at_300_K_1e-6_per_K": {"a": 24, "b": 16.8, "c": 15.1}, "thermal_pressure_by_axis_at_300_K_MPa_per_K": {"a": 3.3, "b": 3.1, "c": 3.1}, "compliances_at_0_K_per_TPa": {"S11": 10.2, "S22": 9.58, "S33": 8.39, "S12": -1.88, "S13": -1.5, "S23": -2.06}, "mean_linear_expansion_by_temperature_1e-6_per_K": {"100 K": 11.0, "200 K": 16.8, "300 K": 18.5, "400 K": 19.2, "500 K": 19.5, "700 K": 19.8, "1000 K": null, "1300 K": null}, "mean_linear_expansion_from_300_to_1000_K_1e-6_per_K": null, "fully_quasi_harmonic_expansion_at_300_K_1e-6_per_K": 20, "mean_gruneisen_parameter_at_300_K": 1.66, "mean_frequency_by_third_of_the_modes_cm-1": {"lowest": 126, "middle": 200, "highest": 299}, "gruneisen_parameter_by_third_of_the_modes": {"lowest": 2.0, "middle": 1.4, "highest": 1.5}, "part_of_mean_expansion_by_third_of_the_modes_1e-6_per_K": {"lowest": 8.0, "middle": 5.3, "highest": 5.1}, "thermal_pressure_at_300_K_MPa_per_K": 3.2, "zero_point_swelling_percent_of_volume": 0.85, "volume_at_300_K_Å3_per_atom": 19.93, "density_at_300_K_g_per_cm3": 2.13, "static_bulk_modulus_GPa": 59, "bulk_modulus_at_0_K_GPa": 58, "bulk_modulus_at_300_K_GPa": 56, "heat_capacity_at_constant_pressure_at_300_K_J_per_K_mol_atoms": 23.5, "specific_heat_at_300_K_J_per_g_K": 0.92, "electrons_part_of_heat_capacity_J_per_K_mol_atoms": 0.1, "calculated_wavevectors": [{"at": "q = (1/2, 0, 1/2)", "percent_of_zone": 50.0, "modes_as_cm-1_and_gruneisen_parameter": [[99, 3.1], [99, 3.1], [108, 2.1], [108, 2.1], [109, 0.4], [109, 0.4], [125, 2.3], [125, 2.3], [151, 1.9], [151, 1.9], [152, 2.6], [152, 2.6], [159, 2.1], [159, 2.1], [197, 1.7], [197, 1.7], [204, 1.17], [204, 1.17], [208, 1.02], [208, 1.02], [215, 1.28], [215, 1.28], [215, 1.28], [215, 1.28], [264, 1.33], [264, 1.33], [270, 1.5], [270, 1.5], [284, 1.66], [284, 1.66], [295, 1.63], [295, 1.63], [338, 1.48], [338, 1.48], [346, 1.38], [346, 1.38]]}, {"at": "q = (1/2, 1/2, 1/2)", "percent_of_zone": 50.0, "modes_as_cm-1_and_gruneisen_parameter": [[108, 2.5], [108, 2.5], [108, 2.5], [108, 2.5], [134, 2.4], [134, 2.4], [134, 2.4], [134, 2.4], [144, 1.1], [144, 1.1], [144, 1.1], [144, 1.1], [167, 1.6], [167, 1.6], [167, 1.6], [167, 1.6], [199, 1.38], [199, 1.38], [199, 1.38], [199, 1.38], [237, 1.3], [237, 1.3], [237, 1.3], [237, 1.3], [267, 1.36], [267, 1.36], [267, 1.36], [267, 1.36], [296, 1.53], [296, 1.53], [296, 1.53], [296, 1.53], [334, 1.57], [334, 1.57], [334, 1.57], [334, 1.57]]}]}, "measured": ["Measured on Mg2Si (Fm-3m): Grüneisen parameter 1.17 (polycrystal, 295 K, macroscopic value from thermal expansion and calorimetry).", "Measured on Mg2Si (Fm-3m): Grüneisen parameter 1.32 (high-temperature value, thermal expansion).", "Measured on Mg2Si (Fm-3m): bulk modulus 55 GPa.", "Measured on Mg2Si (Fm-3m): density 1.94 g/cm³ (300 K).", "Measured on Mg2Si (fluorite, Fm-3m): density 1.94 g/cm³ (293 K).", "Measured on Mg2Si (Fm-3m): heat capacity 23.43 J/(K·mol of atoms) (290 to 373 K).", "Measured on Mg2Si (C1 type, Fm-3m): heat capacity 67.86 J/(mol K) (298 K).", "Measured on Mg2Si (Fm-3m): heat capacity 67.76 J/(mol K) (powder, 298.15 K, DSC).", "Measured on Mg2Si (CaF2 type, Fm-3m): linear thermal expansion coefficient 14.8 10⁻⁶/K.", "Measured on Mg2Si (Fm-3m): linear thermal expansion coefficient 15.5 10⁻⁶/K.", "Measured on Mg2Si (Fm-3m): volume 21.22 Å³/atom (diffraction).", "Measured on Mg2Si (Fm-3m): volume 21.34 Å³/atom (diffraction)."], "structure": {"cell": {"a": 6.993, "b": 4.197, "c": 7.99}, "sites": [["Mg", "4c", 0.0318, 0.25, 0.166], ["Mg", "4c", 0.1402, 0.25, 0.5613], ["Si", "4c", 0.253, 0.25, 0.876]], "relaxed_in": "r²SCAN", "starting_structure": "a calculated one from the Open Quantum Materials Database"}, "ground_state": {"method": "r²SCAN", "program": "dft", "energy_above_hull_meV_per_atom": 89, "magnetic_order": "none"}, "notes_on_the_results": {"notes": ["The wavevectors were chosen by the learned potentials PET-OMAD and PET-MAD, which give 23.0 and 19.4 × 10⁻⁶/K for the mean coefficient at 300 K, on structures that the potentials relaxed and DFT didn't. In our tests such a set typically missed a denser one's mean coefficient by 1%, and one time in ten by 4%, and an axis by three times as much.", "By 1000 K its length along an axis has changed by over 1.7%, beyond which this first-order theory isn't trusted. At face value, and if the crystal stays solid, its mean coefficients in 10⁻⁶/K are 20.0 at 1000 K, 20.1 at 1300 K and an average of 19.6 from 300 to 1000 K, none of which is counted as a result.", "No mode at these wavevectors has a negative Grüneisen parameter.", "In DFT the crystal has no imaginary mode at the wavevectors that were calculated for these numbers, near the volume that zero-point motion gives it. The electrons are smeared by 0.25 eV, which can hide an instability that comes from states near the Fermi level. The crystal is stable throughout the zone in the learned potentials PET-OMAD, PET-MAD and PET-OMat, on structures that the potentials relaxed and DFT didn't.", "A separate calculation of its harmonic spectrum, by frozen waves, found no imaginary mode at its own wavevectors.", "The remaining notes are on the crystal's structure and ground state.", "The crystal lies 89 meV per atom above another structure of this formula, a measured one (COD 1537740) in space group Fm-3m."]}, "run_times": {"this_property": ["The learned potential PET-OMAD, relaxation, and quasi-harmonic phonons in supercells (12-atom unit cell): 80 s on 4 vCPUs (Intel Xeon).", "The learned potential PET-MAD, relaxation, and quasi-harmonic phonons in supercells (12-atom unit cell): 1.9 min on 4 vCPUs (Intel Xeon).", "The learned potential PET-OMat, relaxation, and quasi-harmonic phonons in supercells (12-atom unit cell): 85 s on 4 vCPUs (Intel Xeon).", "r²SCAN single point, 28 runs (12 atoms, 270 k-points): 17 to 20 s each on 4 vCPUs (AMD EPYC), summing to 8.7 min.", "r²SCAN single point, 66 runs (24 atoms): from 10 s to 25 s (both of those: 64 k-points) on 16 vCPUs (AMD EPYC), summing to 17 min.", "Together these used 5.5 vCPU-hours."]}}